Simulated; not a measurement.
{"formula": "NbMn2Co3", "space_group": "Cmmm", "property": "magnetic ground state among collinear orders", "method": {"name": "r²SCAN", "program": "dft", "known_error": "On metals of V to Ni other than oxides and halides in our tests, it told rightly whether a magnet has a net moment or is an antiferromagnet in 82 of 96, made strong magnets' net moments 14% too large on average, and gave moments to 13 of 22 that have no magnetic order. Its competing phases and elements may have used any of our builds. Put on one zero, their energies agreed within 0.13 meV per atom in nine of ten, but about one magnetic run in fifty ended in another state."}, "notes": ["The moments are spins alone, and a site's is that within a sphere whose radius is about 0.4 of its atom's shortest bond.", "A label such as Mn1 counts that element's sites, in the structure's order.", "The polarisation is averaged over about 0.1 eV.", "Moments that are too large can reverse the polarisation's sign, as they do in iron.", "r²SCAN puts the magnetic metals Cr, Fe and Co too low in energy beside many of their compounds, so one that has been made can seem unstable, most of all where that element is among its competing phases.", "In our tests r²SCAN made most magnetic metals' net moments too large, a few by over half. A weak moment can be several times too large, and even a large one may not be real.", "r²SCAN's large moments on Mn made several metals' volumes over 5% too large in our tests."], "caution": "Some of these results are doubtful; see the notes after them.", "structure": {"cell": {"a": 4.181, "b": 12.527, "c": 5.854}, "sites": [["Nb", "4i", 0, 0.3394, 0], ["Mn", "2a", 0, 0, 0], ["Mn", "2d", 0, 0, 0.5], ["Mn", "4j", 0, 0.3319, 0.5], ["Co", "4l", 0, 0.5, 0.2571], ["Co", "8n", 0, 0.1671, 0.2524]], "relaxed_in": "r²SCAN", "starting_structure": "a calculated one from the Alexandria database"}, "values": {"magnetic_order": "ferromagnetic", "kind_of_order_is_decided_in_this_method": true, "net_moment_μB_per_formula_unit": 10.1, "magnetisation_T": 1.54, "site_moments_μB": {"Nb": -0.31, "Mn1": 3.39, "Mn2": 3.49, "Mn3": 3.44, "Co1": 1.37, "Co2": 1.35}, "spin_polarisation_at_fermi_level_percent": 66, "list_of_orders": [{"order": "parallel spins", "energy_meV_per_magnetic_atom": 0}, {"order": "spins opposed in all of the Co2–Mn3 pairs at 2.52 Å, none of the Co1–Mn2 pairs at 2.53 Å, none of the Co1–Mn3 pairs at 2.54 Å and none of the Co2–Mn1 pairs at 2.56 Å", "energy_meV_per_magnetic_atom": 74}, {"order": "spins opposed in none of the Co2–Mn3 pairs at 2.52 Å, all of the Co1–Mn2 pairs at 2.53 Å, none of the Co1–Mn3 pairs at 2.54 Å and none of the Co2–Mn1 pairs at 2.56 Å", "energy_meV_per_magnetic_atom": 131}]}, "ground_state": {"method": "r²SCAN", "program": "dft", "energy_above_hull_meV_per_atom": 20}, "notes_on_the_results": {"notes": ["By their coarse meshes of k-points, the list's energies can be several meV off.", "The opposed moments on Nb are too small to count in the order's name, and over 0.5 μB they would make it ferrimagnetic.", "This is the lowest state found from 34 collinear starts. The list's distances and energies, per Mn or Co atom, are from rougher runs with fewer k-points, on the structure relaxed from parallel spins. With the two compared states relaxed and with the full k-points, the best other state lies 71 meV per Mn or Co atom higher. The list leaves out further states, from +137 up."]}}